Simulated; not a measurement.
{"formula": "HfB2O5", "space_group": "P2_1/c", "property": "the elastic constants, and the bulk, shear and Young's moduli, in a hybrid", "method": {"name": "small strains in a hybrid, starting from the crystal as relaxed in r²SCANh", "program": "dft", "run_in": "r²SCANh", "as_run": ["The DFT code strained the relaxed crystal in r²SCANh. Its stresses are corrected for a coarse k-mesh by runs of r²SCAN."], "in_general": "The crystal is strained slightly along each independent direction, in the hybrid that relaxed it and its own magnetic order. Each cell's atoms are relaxed on a coarse k-mesh, and r²SCAN's change of stress on a fine one corrects for that, except in a magnetic or correlated insulator, or where a strain nearly closes r²SCAN's gap. The moduli are Hill's means at 0 K. The DFT code relaxes the crystal and each strained cell's atoms, and gives the stresses. Our own scripts combine them and fit the constants."}, "notes": ["The DFT code strained the relaxed crystal in r²SCANh. Its stresses are corrected for a coarse k-mesh by runs of r²SCAN."], "values": {"bulk_modulus_in_GPa": 246, "shear_modulus_in_GPa": 151, "Young's_modulus_in_GPa": 376}, "structure": {"cell": {"a": 4.376, "b": 6.891, "c": 8.95, "beta": 90.72}, "sites": [["Hf", "4e", 0.0012, 0.1126, 0.1707], ["B", "4e", 0.4642, 0.0869, 0.6664], ["B", "4e", 0.4727, 0.7293, 0.5764], ["O", "4e", 0.2134, 0.5903, 0.8206], ["O", "4e", 0.2314, 0.5972, 0.532], ["O", "4e", 0.3054, 0.1552, 0.8081], ["O", "4e", 0.3296, 0.6047, 0.1503], ["O", "4e", 0.3472, 0.2216, 0.5547]], "relaxed_in": "r²SCANh", "starting_structure": "a calculated one from the Materials Project"}, "notes_on_the_results": {"notes": ["Elastic constants in GPa (atoms relaxed under strains of about 1%, x along a and y in the plane of a and b): C₁₁ = 430, C₁₂ = 150, C₁₃ = 113, C₂₂ = 482, C₂₃ = 162, C₃₃ = 472, C₄₄ = 163, C₅₅ = 142, C₆₆ = 137, C₁₅ = −28.9, C₂₅ = −1.4, C₃₅ = −28.3, C₄₆ = −10.3.", "A polycrystal, by Hill's mean: bulk modulus 246 GPa, shear modulus 151 GPa, Young's modulus 376 GPa, Poisson's ratio 0.24.", "Held at r²SCANh's lattice and not its own, and with its atoms relaxed, r²SCAN gives a bulk modulus of 246 GPa and a shear modulus of 150 GPa."]}, "run_times": {"this_calculation": ["r²SCAN relaxation in a fixed cell for the elastic constants, 9 runs (32 atoms, 72 k-points): from 21 s to 43 s (both of those: 5 steps) on 16 vCPUs, summing to 4.4 min.", "r²SCANh relaxation in a fixed cell for the elastic constants, 8 runs (32 atoms, 18 k-points): from 20 s (3 steps) to 73 s (4 steps) on 16 vCPUs, summing to 5.9 min.", "r²SCAN single point for the elastic constants, 8 runs (32 atoms, 18 k-points): 20 to 23 s each on 4 vCPUs (AMD EPYC), summing to 2.9 min.", "r²SCAN single point for the elastic constants, 8 runs (32 atoms, 72 k-points): 7 to 18 s each on 16 vCPUs, summing to 2.0 min.", "Together these used 3.5 vCPU-hours."]}}